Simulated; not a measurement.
{"formula": "Ni6As", "space_group": "P4/mmm", "property": "magnetic ground state among collinear orders", "method": {"name": "r²SCAN", "program": "dft", "known_error": "On metals of V to Ni other than oxides and halides in our tests, it told rightly whether a magnet has a net moment or is an antiferromagnet in 82 of 96, made strong magnets' net moments 14% too large on average, and gave moments to 13 of 22 that have no magnetic order. Its competing phases and elements may have used any of our builds. Put on one zero, their energies agreed within 0.13 meV per atom in nine of ten, but about one magnetic run in fifty ended in another state."}, "notes": ["The moments are spins alone, and a site's is that within a sphere whose radius is about 0.4 of its atom's shortest bond.", "A label such as Ni1 counts that element's sites, in the structure's order.", "Plain r²SCAN's moments in the antiferromagnetic metals that we tested were about right where the measured ones are large, but 1 to 2 μB too high where those are about 2 μB or less. Plain r²SCAN also gives moments, small or large, to many metals that have no magnetic order."], "caution": "Some of these results are doubtful; see the notes after them.", "values": {"magnetic_order": "antiferromagnetic", "kind_of_order_is_decided_in_this_method": true, "net_moment_μB_per_formula_unit": 0.0, "site_moments_μB": {"Ni1": [0.57, -0.57], "Ni2": [0.99, -0.99], "Ni3": [0.44, -0.44]}, "list_of_orders": [{"order": "the ground state's order (spins opposed in all of the Ni3–Ni3 pairs at 3.12 Å, none of the Ni2–Ni2 pairs at 3.53 Å and all at 6.56 Å)", "energy_meV_per_magnetic_atom": -28}, {"order": "parallel spins", "energy_meV_per_magnetic_atom": 0}, {"order": "spins opposed in all of the Ni2–Ni2 pairs at 3.53 Å and all at 6.56 Å (0.9 μB on only 1/6 of the Ni)", "energy_meV_per_magnetic_atom": 34}]}, "structure": {"cell": {"a": 3.535, "c": 6.549}, "sites": [["Ni", "1a", 0, 0, 0], ["Ni", "1c", 0.5, 0.5, 0], ["Ni", "4i", 0, 0.5, 0.2624], ["As", "1b", 0, 0, 0.5]], "relaxed_in": "r²SCAN", "starting_structure": "a calculated one from the Alexandria database"}, "ground_state": {"method": "r²SCAN", "program": "dft", "energy_above_hull_meV_per_atom": 80}, "notes_on_the_results": {"notes": ["By their coarse meshes of k-points, the list's energies can be several meV off.", "Spins are parallel out to 5.59 Å, and opposed in all of the Ni1–Ni1 pairs at 6.55 Å and in all of the Ni2–Ni2 pairs at 6.55 Å. That leaves out the Ni atoms with smaller moments. The spins form alternating (001) layers, 6.5 Å apart.", "This is the lowest state found from 11 collinear starts. The list's distances and energies, per magnetic atom, are from rougher runs with fewer k-points, on the structure relaxed from parallel spins. With the two compared states relaxed and with the full k-points, this state lies 22 meV per magnetic atom below parallel spins. The list leaves out further states, from +38 up. The atoms that count as magnetic here are 1/3 of the Ni."]}}